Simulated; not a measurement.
{"formula": "SrHBr", "space_group": "P4/nmm", "property": "band gap", "method": {"name": "HSE06, without phonons or spin–orbit coupling, but for the values that name the coupling", "program": "dft", "known_error": "In our tests on ten ionic halides to which it gave 4 to 6 eV, HSE06 was 1.1 to 2.6 eV narrower than the measured band gap."}, "values": {"band_gap_eV": 4.86, "gap_type": "direct", "valence_top_at": "Z", "conduction_bottom_at": "Z", "least_direct_gap_eV": 4.86, "band_gap_with_spin_orbit_eV": 4.83}, "structure": {"origin_choice": 2, "cell": {"a": 4.225, "c": 7.329}, "sites": [["Sr", "2c", 0.25, 0.25, 0.1866], ["H", "2a", 0.75, 0.25, 0], ["Br", "2c", 0.25, 0.25, 0.6531]], "relaxed_in": "r²SCAN", "starting_structure": "a calculated one from the Materials Project"}, "ground_state": {"method": "r²SCAN", "program": "dft", "energy_above_hull_meV_per_atom": 0, "band_gap_eV": 4.27, "magnetic_order": "none"}, "notes_on_the_results": {"notes": ["The gap with spin–orbit coupling is HSE06's, less the 0.03 eV that the coupling takes from the gap in r²SCAN on this structure."]}, "run_times": {"this_property": ["HSE06 single point with band energies (6 atoms, 75 k-points, bands at 3 k-points): 7 s on 16 vCPUs (Intel Xeon).", "r²SCAN+SOC single point with band energies (6 atoms, 64 k-points, with a search for the band edges over many further k-points): 5 s on 16 vCPUs (AMD EPYC).", "Together these used 3.2 vCPU-minutes.", "Of these, the runs added for a study of the band edges with spin–orbit coupling (methods run: r²SCAN+SOC) used 80 vCPU-seconds.", "A calculation may also rest on runs that weren't added for it."]}}